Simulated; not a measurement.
{"formula": "NaP7", "space_group": "I4_1/acd", "property": "Bader charges", "method": {"name": "r²SCAN, with Bader's analysis of the density", "program": "our DFT code", "known_error": "In our tests on over 100 crystals, our DFT code's and VASP's mean charges of an element differed by 0.01 e in the median, and by about 0.3 e at most, in perchlorates, where our DFT code's match a calculation with all the electrons."}, "notes": ["Sites are numbered by element in the order of the structure's list, and are given only where an element's atoms differ by 0.05 e or more.", "A Bader charge is not an oxidation state: in a salt it's usually smaller, and in an alloy it also counts how the atoms share the space.", "Our own script averages the atoms' charges, and gives any maximum of the density on a bond between two like atoms of a non-metal or metalloid to those atoms.", "The remaining notes are on the crystal's structure and ground state.", "The gap in r²SCAN is typically 20 to 30% too narrow, by our tests."], "values": {"mean_charges_e": {"Na": 0.86, "P": -0.12}, "charges_of_unlike_sites_e": {"P1": -0.4, "P2": 0.0, "P3": -0.12, "P4": -0.11}, "mean_basin_volumes_Å3": {"Na": 10.9, "P": 24.8}}, "structure": {"origin_choice": 2, "cell": {"a": 14.336, "c": 14.903}, "sites": [["Na", "16f", 0.1154, 0.3654, 0.125], ["P", "16e", 0.4757, 0, 0.25], ["P", "32g", 0.0698, 0.0594, 0.3512], ["P", "32g", 0.0871, 0.0746, 0.0772], ["P", "32g", 0.1823, 0.0428, 0.9647]], "relaxed_in": "r²SCAN", "starting_structure": "a calculated one from the Materials Project"}, "ground_state": {"method": "r²SCAN", "program": "our DFT code", "energy_above_hull_meV_per_atom": 0, "magnetic_order": "none"}, "notes_on_the_results": {"notes": ["The basins leave out 4% of the cell, where the density is under 0.001 electrons per bohr³."]}, "run_times": {"this_property": ["Our DFT code, r²SCAN single point with Bader charges (64 atoms, 3×3×3 k-mesh): 35 s on 16 vCPUs (AMD EPYC)."]}}